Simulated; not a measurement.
{"formula": "ZnTe6O13", "space_group": "R-3", "property": "dielectric response", "method": {"name": "r²SCAN perturbation theory, at 0 K", "program": "dft", "known_error": "In our tests against measurements, in r²SCAN, electronic permittivities of main-group and closed-shell compounds were typically 4% too high (65 crystals), and static ones from 20 to 40 were 16% off (20, mostly measured at room temperature)."}, "notes": ["The indices and the reflectance, at normal incidence, hold well below the gap and above the vibrations, and the polarisability is by Clausius and Mossotti's relation. A single permittivity is a mean over directions, and the single index and the reflectance follow from the mean electronic permittivity. The principal indices are listed lowest first, and the birefringence is their spread.", "Tensors have x along a and y in the plane of a and b, and a Born tensor is that of the atom at its site's listed position, with a row for each direction of the field. An element's sites are numbered in the structure's order.", "The listed frequencies are harmonic, at Γ and transverse, with each degenerate set given once. Stability away from Γ wasn't calculated.", "The values leave out spin–orbit coupling.", "The remaining notes are on the crystal's structure and ground state.", "The gap in r²SCAN is typically 20 to 30% too narrow, by our tests."], "structure": {"cell": {"a": 10.197, "c": 19.157}, "sites": [["Zn", "6c", 0, 0, 0.2419], ["Te", "18f", 0.0624, 0.2329, 0.9088], ["Te", "18f", 0.0826, 0.2377, 0.4041], ["O", "6c", 0, 0, 0.4124], ["O", "18f", -0.0009, 0.7478, 0.4476], ["O", "18f", 0.0521, 0.1946, 0.813], ["O", "18f", 0.0548, 0.183, 0.0704], ["O", "18f", 0.0894, 0.8854, 0.3072]], "relaxed_in": "r²SCAN", "starting_structure": "a measured one from the Crystallography Open Database"}, "values": {"static_permittivity": 26.2, "electronic_permittivity": 4.9, "ionic_permittivity": 21.3, "refractive_index": 2.21, "principal_refractive_indices": [2.126, 2.257, 2.257], "birefringence": 0.131, "reflectance_below_the_gap": 0.143, "electronic_polarisability_Å3_per_formula_unit": 38.8, "static_permittivity_tensor": [[33.2, 0, 0], [0, 33.2, 0], [0, 0, 12.2]], "electronic_permittivity_tensor": [[5.09, 0, 0], [0, 5.09, 0], [0, 0, 4.52]], "born_charges_e": [{"site": "Zn", "mean": 2.73, "tensor": [[2.75, 0, 0], [0, 2.75, 0], [0, 0, 2.69]]}, {"site": "Te1", "mean": 4.67, "tensor": [[5.69, -0.78, 0.37], [-0.89, 4.82, -2.04], [-0.52, -0.71, 3.49]]}, {"site": "Te2", "mean": 4.43, "tensor": [[3.43, -0.04, 0.67], [0, 5.47, -0.82], [0.07, -0.3, 4.38]]}, {"site": "O1", "mean": -2.84, "tensor": [[-3.8, -0.93, 0], [0.93, -3.8, 0], [0, 0, -0.91]]}, {"site": "O2", "mean": -2.39, "tensor": [[-1.41, -0.45, 0.25], [-0.18, -4.19, 0.13], [0.51, 1.05, -1.58]]}, {"site": "O3", "mean": -2.1, "tensor": [[-1.48, -0.17, 0.17], [-0.26, -2.11, 0.89], [0.12, -0.13, -2.73]]}, {"site": "O4", "mean": -2.44, "tensor": [[-4.34, -0.65, -0.07], [-0.89, -1.61, 0.09], [-0.41, 0.28, -1.37]]}, {"site": "O5", "mean": -2.12, "tensor": [[-2.1, 0.99, 0.7], [0.51, -1.47, -0.09], [-0.11, -0.6, -2.78]]}], "infrared_active_frequencies_cm-1": [56, 74, 80, 84, 87, 99, 113, 132, 134, 162, 166, 185, 193, 210, 214, 232, 234, 253, 269, 270, 283, 303, 334, 354, 357, 369, 379, 450, 477, 488, 559, 577, 600, 639, 701, 729, 768, 781], "permittivity_that_each_adds": [1.46, 0.05, 5.04, 0.44, 0.17, 0.48, 0.58, 1.63, 0.51, 0.12, 1.45, 0.9, 0.11, 0.02, 0.49, 2.98, 0.14, 0.13, 0.69, 0.01, 0.0, 1.86, 0.07, 0.4, 0.11, 0.03, 0.0, 0.0, 0.01, 0.03, 0.33, 0.44, 0.25, 0.12, 0.16, 0.0, 0.04, 0.01], "other_optical_frequencies_cm-1": [52, 71, 85, 96, 116, 118, 136, 145, 152, 153, 163, 165, 175, 202, 207, 222, 232, 244, 256, 271, 286, 294, 311, 313, 355, 366, 396, 403, 426, 460, 495, 502, 575, 619, 641, 660, 708, 712, 756, 765], "highest_polar_longitudinal_frequency_cm-1": 789}, "ground_state": {"method": "r²SCAN", "program": "dft", "energy_above_hull_meV_per_atom": 8, "magnetic_order": "none"}, "notes_on_the_results": {"notes": ["Of the 21.3 that the ions add to the mean permittivity, 5.04 comes from the vibration at 80 cm⁻¹ (kinetic energy 78% Te and 22% O), 2.98 from that at 232 cm⁻¹ (87% O and 12% Te) and 1.86 from that at 303 cm⁻¹ (84% O and 16% Te). The lowest vibration that adds 0.1 or more is at 56 cm⁻¹ (86% Te and 11% O), and adds 1.46. The polar vibrations' mean frequency, weighted by what each adds and taken over inverse squares, is 110 cm⁻¹.", "The lowest optical vibration's kinetic energy is 87% Te and 13% O, and the highest one's 92% O.", "The structure's symmetry forbids piezoelectricity."]}, "run_times": {"this_property": ["r²SCAN DFPT Γ-point phonons, permittivity and Born charges with their ground state (40 atoms, 3×3×3 k-mesh, further k-points of its own for the field's response): 2.7 min on 16 vCPUs (AMD EPYC)."]}}